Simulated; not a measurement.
{"title": "Co-reactant's ligand exchange, on β-Si₃N₄(0001) with 6.0 NH₂ and 6.0 NH per nm²: first Ta(NtBu)(NEt₂)₃ binds at N–H and loses NEt₂ as HNEt₂; and in this step NH₃ replaces the grafted group's NEt₂ with NH₂, releasing HNEt₂, helped by one NH₃ from the gas, which passes the proton on", "sort": "co-reactant's ligand exchange", "process": "Steps of this sort occur in a co-reactant's half-cycle of atomic layer deposition. These molecules and this surface are one of many combinations that were calculated for comparison, and need not be a working process.", "equation": "N–Ta(NtBu)(NEt₂)₂* + NH₃ + NH₃ → N–Ta(NtBu)(NH₂)(NEt₂)* + HNEt₂ + NH₃", "notation": "A star marks what is bound to the surface. The atoms before a grafted atom count the surface's hydrogens that its ligands have taken, and it may be bonded to more. NtBu is tert-butylimido and NEt₂ is diethylamido. Energies from the gas include the helping molecule's own adsorption.", "surface": "β-Si₃N₄(0001) with 6.0 NH₂ and 6.0 NH per nm², carrying the product of N–H* + Ta(NtBu)(NEt₂)₃ → N–Ta(NtBu)(NEt₂)₂* + HNEt₂. Its Ta atom is bonded to one NH of the face's own", "molecules": ["Ta(NtBu)(NEt₂)₃, (tert-butylimido)tris(diethylamido)tantalum (TBTDET)", "NH₃, ammonia", "HNEt₂, diethylamine"], "series": [{"series": "on several surfaces: first Ta(NtBu)(NEt₂)₃ binds at X–H and loses NEt₂ as HNEt₂; and in this step NH₃ replaces the grafted group's NEt₂ with NH₂, releasing HNEt₂, helped by one NH₃ from the gas, which passes the proton on", "what_changes": "the surface", "here": "β-Si₃N₄(0001) with 6.0 NH₂ and 6.0 NH per nm²"}, {"series": "on β-Si₃N₄(0001) with 6.0 NH₂ and 6.0 NH per nm²: first Ta(NtBu)(NEt₂)₃ binds at N–H and loses NEt₂ as HNEt₂; and in this step NH₃ replaces the grafted group's NEt₂ with NH₂, releasing HNEt₂, with or without a helper, whose own adsorption counts in energies from the gas", "what_changes": "the helping molecule", "here": "one NH₃ from the gas, which passes the proton on"}], "method": {"slab": "The slab was cut from the bulk crystal, with five atomic planes. Its lowest layers are held at the bulk's places, and their cut bonds are capped with H. Its top was annealed with the learned potential PET-MAD-S 1.6, and r²SCAN+rVV10 then chose among several forms. The cell has r²SCAN+rVV10's own lattice constants. The crystal's own narrow channels run straight through the slab, to its held back. For this record DFT relaxed all but the 60 held atoms of the slab's 203 (TaSi₄₅C₁₂H₇₃N₇₂), in a periodic cell of 13.16 by 13.16 Å at 120° (1.50 nm²) that is 27.5 Å high. Any DFT that went into making the slab beforehand, as for its lattice constants, was done in our DFT code, another plane-wave PAW code.", "dft": "Plane-wave PAW DFT in VASP 6.6.1, with a cutoff of 500 eV, the Γ point alone, Gaussian smearing of 0.01 eV and a dipole correction. Each gas is one molecule in a box, at the same cutoff. The PAW datasets are VASP's C_GW_new, H_GW, N_GW_new, Si and Ta_sv_GW, whose projectors are applied in real space on slabs. Structures were converged on r²SCAN+rVV10's own forces, to 0.03 eV/Å unless a doubt says otherwise, by our optimiser, in which a learned potential only chooses the next point. Each energy is then a single point from a fresh start, with its total moment held at a whole number. Where a closed shell on a slab had orbitals that polarise easily, or a narrow gap, a start with opposed moments was tried too, and a triplet if that won, if the gap was narrow or, in r²SCAN+rVV10, if one atom had filled and empty levels close together. A molecule with a small gap was tried at other total moments. Other methods began from r²SCAN+rVV10's moments, and on a slab kept an open shell's total. The lowest state is given, and that search can miss a lower one. The values in HSE06-D3(BJ), rev-vdW-DF2 and RPBE are such single points on r²SCAN+rVV10's structures, and not those methods' own minima or saddles. RPBE has no dispersion term, so can put a state that dispersion binds, as it does a large adsorbed molecule, far too high. Short launches in RPBE start each run, seed its spins, and print the charges of r²SCAN+rVV10's orbitals, which they then hold still. Their energies and forces, of which VASP can warn, aren't used.", "search": "Paths were searched with the potential PET-MAD (PET-MAD-S 1.6, learned from r²SCAN without spin), with D3(BJ) added. From 2 choices of reacting atoms it relaxed 273 poses with the bonds half made, tried to climb from 33 of them to saddles, and drove the bonds from 20 other starts, and found 44 paths, repeats included. A second learned potential made 172 further searches for saddles and relaxed 200 poses of the adsorbed gas. The path that is given began as the second potential's proposal. 10 of the lowest paths were then tried in DFT. The record gives one that runs downhill from the gas if there is one, and otherwise the lowest, preferring those without side reactions. Each saddle has a negative curvature in DFT, and was followed down on both sides. A lower path, or another reaction altogether, may exist. Any barrier between the gas and the path's start wasn't searched for in DFT.", "zero_point_terms": "They are harmonic, from the vibrations of 20 atoms at and around the reacting bonds, with all the others held. Each is for r²SCAN+rVV10's own states, and needn't suit a method whose value is between others. None is given for a value whose free molecule isn't wholly among those atoms. DFT's are from central differences of 0.03 Å, which soften the turning of an X–H, so that a free H₂'s or HF's reads up to about 200i cm⁻¹. "}, "known_errors": ["This sort of step missed our check against measurements. Against 4 measured apparent activation energies, of silanes with silica's OH and of water with Al–CH₃, with zero-point terms added, r²SCAN+rVV10 was off by 0.27 eV on average (31% of their mean size), and too low in 2. On the same structures the error was 0.26 eV (30%) in HSE06-D3(BJ), 0.28 eV (33%) in rev-vdW-DF2, 0.48 eV (56%) in RPBE. Of 5 differences over 0.3 eV between those cases, r²SCAN+rVV10 had the right sign in 3, and was off by 0.45 eV (55%) on average. One reference was measured in supercritical CO₂, and one is our slope through two measured rates. No barrier of a metal precursor, or on a nitride, was checked. As a rough test of energies, one molecule's ligand exchanges in r²SCAN+rVV10 released this share of a whole cycle's measured heat, which includes the film's condensation: 72% for Al₂O₃. These checks, and any counts of repeated searches, are from calculations in our DFT code, another code. On our DFT code's structures for 81 cases, VASP's barriers and energies differed from that code's by a mean 0.016 eV in r²SCAN+rVV10 (1.4% of their mean size), by 0.009 eV or less in HSE06-D3(BJ) and RPBE (under 1%), and by 0.031 eV in rev-vdW-DF2 (3%). In the 38 quickest of 64 cases that were repeated whole, r²SCAN+rVV10's values differed by a median 0.013 eV (1%). But three of those searches ended with another path or site, and had values up to fourfold, or 1.5 eV, apart.", "In 97 random steps of this kind, searched with one potential, a second search with twice the tries found a path more than 0.1 eV lower, or one with no barrier, in 16, where barriers averaged 0.9 eV. Three slower ones hadn't ended, and neither search can find a mechanism that wasn't among its routes.", "In our DFT code, a finer k-mesh moved barriers and reaction energies by under 0.01 eV on average (under 1%), and by 0.17 eV at most.", "Energies are electronic ones, extrapolated to no smearing, with no zero-point, thermal or entropy terms and no spin–orbit coupling. They hold for this slab and coverage, and the slab's size wasn't varied for this case."], "reacting_bonds": {"site_and_mechanism": "at the grafted Ta, with NH₃ passing the proton on", "bonds_to_form": ["H205–N208", "H209–N176", "Ta159–N204"], "bonds_to_break": ["N208–H209", "N204–H205"], "bonds_free_to_break_or_stay": ["Ta159–N176"]}, "outcome": "One saddle was found on the path.", "values": [{"quantity": "barrier", "definition": "The energy of the saddle less that of the adsorbed complex. The path itself starts 0.36 eV above the latter, and no barrier between those two was calculated.", "eV": {"r²SCAN+rVV10": 1.19, "HSE06-D3(BJ)": 1.29, "rev-vdW-DF2": 1.22, "RPBE": 1.69}, "agreement": "The slab's 3 methods with dispersion span 0.10 eV, or 8% of r²SCAN+rVV10's value.", "zero_point_term_to_add_eV": {"r²SCAN+rVV10": -0.07}}, {"quantity": "saddle's energy from the gas", "definition": "The energy of the saddle less that of the reactants apart. It's negative where the saddle lies below the gas's level.", "eV": {"r²SCAN+rVV10": 0.34, "HSE06-D3(BJ)": 0.47, "rev-vdW-DF2": 0.43, "RPBE": 1.53}, "agreement": "The slab's 3 methods with dispersion agree on the sign, and span 0.13 eV, or 38% of r²SCAN+rVV10's value. RPBE, without dispersion, has the same sign as r²SCAN+rVV10.", "zero_point_term_to_add_eV": {"r²SCAN+rVV10": 0.05}}, {"quantity": "reverse barrier", "definition": "The energy of the saddle less that of the path's end.", "eV": {"r²SCAN+rVV10": 0.61, "HSE06-D3(BJ)": 0.63, "rev-vdW-DF2": 0.56, "RPBE": 0.78}, "agreement": "The slab's 3 methods with dispersion span 0.07 eV, or 11% of r²SCAN+rVV10's value.", "zero_point_term_to_add_eV": {"r²SCAN+rVV10": -0.15}}, {"quantity": "adsorption energy", "definition": "The energy of the adsorbed complex less that of the reactants apart. It's negative where the gas binds, before it reacts. Only places near the reacting sites were searched.", "eV": {"r²SCAN+rVV10": -0.85, "HSE06-D3(BJ)": -0.82, "rev-vdW-DF2": -0.79, "RPBE": -0.17}, "agreement": "The slab's 3 methods with dispersion agree on the sign, and span 0.06 eV, or 7% of r²SCAN+rVV10's value. RPBE, without dispersion, has the same sign as r²SCAN+rVV10.", "zero_point_term_to_add_eV": {"r²SCAN+rVV10": 0.12}}, {"quantity": "reaction energy", "definition": "The energy of the products apart less that of the reactants apart. It's negative where the step releases energy. The surface after was relaxed from this path's end, and may not be in its lowest form.", "eV": {"r²SCAN+rVV10": 0.24, "HSE06-D3(BJ)": 0.2, "rev-vdW-DF2": 0.21, "RPBE": -0.62}, "agreement": "The slab's 3 methods with dispersion agree on the sign, and span 0.04 eV, or 17% of r²SCAN+rVV10's value. RPBE, without dispersion, has the opposite sign to r²SCAN+rVV10."}, {"quantity": "reaction energy to the lowest product found", "definition": "The same equation's energy, to the lowest product of a separate search over sites and conformers, which a learned potential proposed and DFT relaxed. No path to that product was calculated. This case's series take this value. Its route or site, before it relaxed: at the grafted Ta, with NH₃ passing the proton on. In it Ta159 is bonded to N164, N191, N204, N134 and C192; N204 is bonded to H207, H206 and Ta159. It's the lower of the two in r²SCAN+rVV10, but in RPBE the product of the plain reaction energy lies lower.", "eV": {"r²SCAN+rVV10": 0.15, "HSE06-D3(BJ)": 0.13, "rev-vdW-DF2": 0.13, "RPBE": -0.56}, "agreement": "The slab's 3 methods with dispersion agree on the sign, and span 0.02 eV, or 13% of r²SCAN+rVV10's value. RPBE, without dispersion, has the opposite sign to r²SCAN+rVV10."}, {"quantity": "reaction energy before anything leaves", "definition": "The energy of the path's end less that of the reactants apart.", "eV": {"r²SCAN+rVV10": -0.27, "HSE06-D3(BJ)": -0.16, "rev-vdW-DF2": -0.14, "RPBE": 0.75}, "agreement": "The slab's 3 methods with dispersion agree on the sign, and span 0.13 eV, or 48% of r²SCAN+rVV10's value. RPBE, without dispersion, has the opposite sign to r²SCAN+rVV10.", "zero_point_term_to_add_eV": {"r²SCAN+rVV10": 0.2}}, {"quantity": "desorption energy of what leaves", "definition": "The energy of the products apart less that of the path's end. It includes the surface's relaxation afterwards, and no barrier to it was searched for.", "eV": {"r²SCAN+rVV10": 0.51, "HSE06-D3(BJ)": 0.35, "rev-vdW-DF2": 0.35, "RPBE": -1.38}, "agreement": "The slab's 3 methods with dispersion agree on the sign, and span 0.16 eV, or 31% of r²SCAN+rVV10's value. RPBE, without dispersion, has the opposite sign to r²SCAN+rVV10."}], "rate_constants": {"about": "log₁₀ of rates in s⁻¹ over one saddle at one site, by harmonic transition-state theory. Each takes its method's energies, and r²SCAN+rVV10's quantum vibrations of the atoms that the zero-point terms cover, with those under 50 cm⁻¹ raised to that. The spread is that of the methods with dispersion. It isn't the whole error, since tunnelling, other paths, anharmonic motion and the other atoms' entropy are left out. None is given where a barrier is too low for the theory, or from a molecule that the method binds by under 3kT. They haven't been checked against measurements, and aren't rates of growth or etching.", "tables": [{"of": "From the adsorbed complex over the saddle. The molecule can desorb instead, so this doesn't rank gases by how readily they react.", "rates": [{"celsius": 100, "log10_per_second": {"r²SCAN+rVV10": -4.7, "HSE06-D3(BJ)": -6.1, "rev-vdW-DF2": -5.1, "RPBE": null}, "spread_in_decades": 1.4}, {"celsius": 200, "log10_per_second": {"r²SCAN+rVV10": -1.7, "HSE06-D3(BJ)": -2.8, "rev-vdW-DF2": -2.0, "RPBE": null}, "spread_in_decades": 1.1}, {"celsius": 300, "log10_per_second": {"r²SCAN+rVV10": 0.2, "HSE06-D3(BJ)": -0.7, "rev-vdW-DF2": -0.1, "RPBE": null}, "spread_in_decades": 0.9}, {"celsius": 400, "log10_per_second": {"r²SCAN+rVV10": 1.5, "HSE06-D3(BJ)": 0.8, "rev-vdW-DF2": 1.3, "RPBE": null}, "spread_in_decades": 0.7}]}, {"of": "Backwards from the path's end over the saddle. The molecule can desorb instead, so this doesn't rank gases by how readily they react.", "rates": [{"celsius": 100, "log10_per_second": {"r²SCAN+rVV10": 5.4, "HSE06-D3(BJ)": 5.2, "rev-vdW-DF2": 6.1, "RPBE": null}, "spread_in_decades": 0.9}, {"celsius": 200, "log10_per_second": {"r²SCAN+rVV10": 6.7, "HSE06-D3(BJ)": 6.5, "rev-vdW-DF2": 7.2, "RPBE": null}, "spread_in_decades": 0.7}, {"celsius": 300, "log10_per_second": {"r²SCAN+rVV10": 7.5, "HSE06-D3(BJ)": 7.4, "rev-vdW-DF2": 7.9, "RPBE": null}, "spread_in_decades": 0.5}, {"celsius": 400, "log10_per_second": {"r²SCAN+rVV10": 8.1, "HSE06-D3(BJ)": 7.9, "rev-vdW-DF2": 8.4, "RPBE": null}, "spread_in_decades": 0.5}]}]}, "notes": ["HSE06-D3(BJ)'s exact exchange is on VASP's coarser grid (PRECFOCK = Fast). "], "states": {"about": "All of these are r²SCAN+rVV10's, unless a key names another method. An atom's number is its place in the cell, and a bonded neighbour is any atom within about 1.3 times the sum of the covalent radii, which at a saddle can be a mere contact. Energies count from the surface before the step, with any arriving gas far away. An imaginary wavenumber is from DFT's curvature along a direction that the optimiser's model gave, so its size is roughly a lower limit. Stiff vibrations are the harmonic ones above 1300 cm⁻¹, of the atoms around the reacting bonds alone. A slab's gap and edges are those of the whole thin slab at its k-points, surface states and underside included, so they aren't the material's own. Where a molecule has no bound empty level, its LUMO is a state of its box. The dipole is the whole cell's, and is positive where its positive end is on top. Bader's charges are from VASP's smooth valence density, in basins that critic2 found, and in tests lay up to 0.23 e from those of our DFT code (about 6% of Si's, and 10% of H's). ", "in_order": [{"state": "the surface before the step", "is": "a minimum", "lengths_Å": {"Ta159–N176": 2.0}, "bonded_neighbours_Å": {"Ta159": "N164 1.80, N191 1.99, N176 2.00, N134 2.02", "N176": "C175 1.46, C177 1.46, Ta159 2.00"}, "bader_charges_e": {"Ta159": 2.46, "N176": -1.27}, "gap_eV": {"r²SCAN+rVV10": 3.6, "HSE06-D3(BJ)": 4.08}, "band_edges_from_the_vacuum_eV": {"r²SCAN+rVV10": {"highest_filled": -4.28, "lowest_empty": -0.68}, "HSE06-D3(BJ)": {"highest_filled": -4.87, "lowest_empty": -0.79}}, "dipole_e_Å": 0.73}, {"state": "the first arriving gas", "is": "a molecule of NH₃", "lengths_Å": {"N204–H205": 1.01}, "stiff_vibrations_per_cm": [1663, 1665, 3449, 3570, 3574], "bonded_neighbours_Å": {"N204": "H206 1.01, H205 1.01, H207 1.01", "H205": "N204 1.01"}, "bader_charges_e": {"N204": -1.23, "H205": 0.41}, "homo_lumo_gap_eV": {"r²SCAN+rVV10": 6.21, "HSE06-D3(BJ)": 6.75}}, {"state": "the second arriving gas", "is": "a molecule of NH₃", "lengths_Å": {"N208–H209": 1.01}, "stiff_vibrations_per_cm": [1663, 1665, 3449, 3570, 3574], "bonded_neighbours_Å": {"N208": "H210 1.01, H209 1.01, H211 1.01", "H209": "N208 1.01"}, "bader_charges_e": {"N208": -1.23, "H209": 0.41}, "homo_lumo_gap_eV": {"r²SCAN+rVV10": 6.21, "HSE06-D3(BJ)": 6.75}}, {"state": "the adsorbed complex", "is": "a minimum off the path, the lowest that was found with the gas whole, which may lie at another site", "energy_eV": -0.85, "lengths_Å": {"H205–N208": 3.55, "N208–H209": 1.03, "N204–H205": 1.02, "N208–H155": 2.31, "H206–N133": 2.34}, "bonded_neighbours_Å": {"N133": "H136 1.01, H138 1.02, Si85 1.74", "H155": "N152 1.02", "N204": "H207 1.02, H205 1.02, H206 1.02", "H205": "N204 1.02", "H206": "N204 1.02", "N208": "H210 1.02, H211 1.02, H209 1.03", "H209": "N208 1.03"}, "bader_charges_e": {"N133": -1.64, "H155": 0.47, "N204": -1.27, "H205": 0.43, "H206": 0.45, "N208": -1.3, "H209": 0.49, "sum over the atoms from the gas": 0.0}, "gap_eV": {"r²SCAN+rVV10": 3.48, "HSE06-D3(BJ)": 3.98}, "dipole_e_Å": 0.8}, {"state": "the path's start", "is": "a minimum", "energy_eV": -0.48, "lengths_Å": {"H205–N208": 2.09, "H209–N176": 2.34, "Ta159–N204": 2.28, "N208–H209": 1.02, "N204–H205": 1.02, "Ta159–N176": 2.08}}, {"state": "the saddle", "is": "a saddle", "energy_eV": 0.34, "lengths_Å": {"H205–N208": 1.48, "H209–N176": 1.15, "Ta159–N204": 2.2, "N208–H209": 1.52, "N204–H205": 1.16, "Ta159–N176": 2.27}, "angles_deg": {"H209–N208–H205": 73, "N204–H205–N208": 163, "N208–H209–N176": 169, "Ta159–N176–H209": 102, "H205–N204–Ta159": 110, "N176–Ta159–N204": 74}, "imaginary_wavenumber_per_cm": 441, "bonded_neighbours_Å": {"Ta159": "N164 1.79, N191 2.00, N134 2.07, N204 2.20, N176 2.27, C192 2.76", "N176": "H209 1.15, C177 1.48, C175 1.49, Ta159 2.27", "N204": "H207 1.02, H206 1.03, H205 1.16, Ta159 2.20", "H205": "N204 1.16", "N208": "H210 1.02, H211 1.02", "H209": "N176 1.15"}, "bader_charges_e": {"Ta159": 2.51, "N176": -1.22, "N204": -1.43, "H205": 0.53, "N208": -1.38, "H209": 0.52}, "gap_eV": {"r²SCAN+rVV10": 3.29, "HSE06-D3(BJ)": 3.9}, "dipole_e_Å": 0.4}, {"state": "the path's end", "is": "a minimum", "energy_eV": -0.27, "lengths_Å": {"H205–N208": 1.03, "H209–N176": 1.03, "Ta159–N204": 2.08, "N208–H209": 2.12, "N204–H205": 2.03, "Ta159–N176": 2.4}, "bonded_neighbours_Å": {"Ta159": "N164 1.80, N191 2.01, N134 2.06, N204 2.08, N176 2.40, C192 2.78", "N176": "H209 1.03, C177 1.48, C175 1.49, Ta159 2.40", "N204": "H206 1.02, H207 1.02, Ta159 2.08", "H205": "N208 1.03", "N208": "H211 1.01, H210 1.01, H205 1.03", "H209": "N176 1.03"}, "bader_charges_e": {"Ta159": 2.52, "N176": -1.18, "N204": -1.43, "H205": 0.49, "N208": -1.32, "H209": 0.48}, "gap_eV": {"r²SCAN+rVV10": 3.44, "HSE06-D3(BJ)": 3.93}, "dipole_e_Å": 0.77}, {"state": "the surface after the step", "is": "a minimum", "lengths_Å": {"Ta159–N204": 1.98}, "stiff_vibrations_per_cm": [1542, 3167, 3395, 3588], "bonded_neighbours_Å": {"Ta159": "N164 1.79, N204 1.98, N191 1.99, N134 1.99, C192 2.78", "N204": "H207 1.01, H206 1.02, Ta159 1.98"}, "bader_charges_e": {"Ta159": 2.48, "N204": -1.45}, "gap_eV": {"r²SCAN+rVV10": 3.71, "HSE06-D3(BJ)": 4.25}, "band_edges_from_the_vacuum_eV": {"r²SCAN+rVV10": {"highest_filled": -4.61, "lowest_empty": -0.91}, "HSE06-D3(BJ)": {"highest_filled": -5.21, "lowest_empty": -0.96}}, "dipole_e_Å": 0.45}, {"state": "the first leaving gas", "is": "a molecule of C₄H₁₁N", "lengths_Å": {"H209–N176": 1.02}, "bonded_neighbours_Å": {"N176": "H209 1.02, C177 1.46, C175 1.46", "H209": "N176 1.02"}, "bader_charges_e": {"N176": -1.14, "H209": 0.39}, "homo_lumo_gap_eV": {"r²SCAN+rVV10": 5.11, "HSE06-D3(BJ)": 5.56}}, {"state": "the second leaving gas", "is": "a molecule of NH₃", "lengths_Å": {"H205–N208": 1.01}, "stiff_vibrations_per_cm": [1662, 1664, 3448, 3568, 3573], "bonded_neighbours_Å": {"H205": "N208 1.01", "N208": "H205 1.01, H211 1.01, H210 1.01"}, "bader_charges_e": {"H205": 0.42, "N208": -1.22}, "homo_lumo_gap_eV": {"r²SCAN+rVV10": 6.21, "HSE06-D3(BJ)": 6.75}}]}, "structures": {"about": "Positions in Å of the reacting groups and the atoms that hold them, with the vacuum along +z. The slab is periodic in its plane, so two bonded atoms may be printed a cell apart. The minima and saddles are r²SCAN+rVV10's.", "the path's start": "N134 2.01 8.95 14.49; Ta159 1.78 8.96 16.58; N164 0.91 10.40 17.19; C174 3.23 7.76 20.02; C175 1.80 7.86 19.48; N176 1.61 7.52 18.07; C177 1.80 6.10 17.79; C178 0.65 5.19 18.23; H179 3.89 8.42 19.46; H180 3.62 6.74 19.97; H181 3.25 8.06 21.07; H182 1.46 8.88 19.62; H183 1.15 7.23 20.12; H184 2.73 5.73 18.25; H185 1.95 5.96 16.71; H186 0.44 5.29 19.30; H187 0.90 4.14 18.05; H188 -0.26 5.42 17.68; N191 3.76 9.21 16.89; C192 4.33 8.00 16.30; N204 0.06 7.65 15.87; H205 -0.68 7.56 16.57; H206 0.33 6.69 15.59; H207 -0.37 8.02 15.02; N208 -1.66 7.64 18.41; H209 -0.66 7.77 18.57; H210 -2.14 8.43 18.83; H211 -1.94 6.82 18.94", "the saddle": "N134 1.96 8.97 14.50; Ta159 1.75 9.01 16.56; N164 0.89 10.47 17.13; C174 3.37 8.13 20.09; C175 1.92 8.34 19.69; N176 1.49 7.72 18.41; C177 1.90 6.31 18.30; C178 1.38 5.42 19.42; H179 4.05 8.51 19.33; H180 3.61 7.08 20.27; H181 3.56 8.67 21.02; H182 1.74 9.41 19.59; H183 1.26 7.99 20.48; H184 2.99 6.25 18.26; H185 1.53 5.92 17.35; H186 1.79 5.70 20.40; H187 1.66 4.38 19.23; H188 0.29 5.47 19.48; N191 3.71 9.13 16.91; C192 4.26 7.92 16.30; N204 0.13 7.59 16.08; H205 -0.59 7.50 16.98; H206 0.42 6.66 15.76; H207 -0.39 7.94 15.28; N208 -1.16 7.50 18.35; H209 0.34 7.67 18.50; H210 -1.77 8.27 18.61; H211 -1.62 6.66 18.68", "the path's end": "N134 1.94 8.99 14.51; Ta159 1.73 8.98 16.56; N164 0.93 10.49 17.15; C174 3.64 8.29 20.15; C175 2.18 8.55 19.87; N176 1.62 7.85 18.68; C177 1.94 6.40 18.67; C178 1.46 5.64 19.89; H179 4.26 8.54 19.29; H180 3.84 7.26 20.44; H181 3.95 8.92 20.99; H182 2.03 9.62 19.68; H183 1.57 8.30 20.75; H184 3.02 6.29 18.54; H185 1.46 5.98 17.78; H186 1.99 5.93 20.80; H187 1.62 4.57 19.75; H188 0.39 5.81 20.06; N191 3.71 9.02 16.91; C192 4.23 7.80 16.31; N204 0.26 7.52 16.34; H205 -1.11 7.44 17.85; H206 0.55 6.58 16.05; H207 -0.35 7.80 15.58; N208 -1.48 7.51 18.80; H209 0.60 7.89 18.78; H210 -2.20 8.23 18.81; H211 -1.94 6.64 19.03"}, "run_times": ["search for the lowest product with the learned potential PET-MAD and D3(BJ), 2 runs (211 to 219 atoms): 1,305 to 1,695 s each on 16 vCPUs (AMD EPYC).", "first guesses at the step's saddles with the learned potential PET-MAD and D3(BJ), 2 runs (211 to 219 atoms): 1,521 to 1,817 s each on 16 vCPUs (AMD EPYC).", "relaxations with a learned potential, and not DFT, 3 runs (191 to 211 atoms): 55 to 103 s each on one shared H100.", "checks of the proposed structures with the learned potential PET-MAD and D3(BJ), 3 runs (211 to 219 atoms): 166 to 1,229 s each on 8 vCPUs (AMD EPYC, Intel Xeon).", "r²SCAN+rVV10 relaxation in VASP, with the learned potential PET-MAD choosing the steps, 16 runs (159 to 211 atoms): 469 to 2,094 s each on 32 vCPUs (AMD EPYC, Intel Xeon).", "r²SCAN+rVV10 single point in VASP, after a rough start in RPBE, 19 runs (159 to 211 atoms): 486 to 1,527 s each on 32 vCPUs (AMD EPYC, Intel Xeon).", "r²SCAN+rVV10 relaxation of a molecule in VASP, with the learned potential PET-MAD choosing the steps, 6 runs (4 to 60 atoms): 79 to 10,373 s each on 8 vCPUs (AMD EPYC).", "r²SCAN+rVV10 single point of a molecule in VASP, after a rough start in RPBE, 5 runs (4 to 60 atoms): 93 to 780 s each on 8 vCPUs (AMD EPYC).", "search for the step's paths with the learned potential PET-MAD and D3(BJ) (211 atoms): 11,278 s on 16 vCPUs (AMD EPYC).", "searches for saddles and their ends with a learned potential, and not DFT, 3 runs (211 atoms): 33 to 442 s each on one shared H100.", "turning groups about their bonds, with no energies: 5 s on 4 vCPUs (AMD EPYC).", "r²SCAN+rVV10 search for saddles and their ends in VASP, with the learned potential PET-MAD choosing the steps (211 atoms): 20,467 s on 32 vCPUs (AMD EPYC).", "rev-vdW-DF2 single point in VASP, after a rough start in RPBE, 6 runs (191 to 211 atoms): 534 to 1,040 s each on 16 vCPUs (AMD EPYC).", "RPBE single point in VASP, after a rough start in RPBE, 6 runs (191 to 211 atoms): 401 to 958 s each on 16 vCPUs (AMD EPYC, Intel Xeon).", "HSE06-D3(BJ) single point in VASP, after a rough start in RPBE, 6 runs (191 to 211 atoms): 2,809 to 9,661 s each on 32 vCPUs (AMD EPYC, Intel Xeon).", "rev-vdW-DF2 single point of a molecule in VASP, after a rough start in RPBE, 3 runs (4 to 16 atoms): 33 to 87 s each on 8 vCPUs (AMD EPYC, Intel Xeon).", "RPBE single point of a molecule in VASP, after a rough start in RPBE, 3 runs (4 to 16 atoms): 15 to 43 s each on 8 vCPUs (AMD EPYC, Intel Xeon).", "HSE06-D3(BJ) single point of a molecule in VASP, after a rough start in RPBE, 3 runs (4 to 16 atoms): 26 to 71 s each on 8 vCPUs (AMD EPYC, Intel Xeon).", "r²SCAN+rVV10 force constants by finite differences in VASP, 5 runs (191 to 211 atoms): 8,625 to 19,474 s each on 32 vCPUs (AMD EPYC, Intel Xeon).", "r²SCAN+rVV10 force constants by finite differences in VASP, 3 runs (4 to 16 atoms): 578 to 2,553 s each on 8 vCPUs (AMD EPYC, Intel Xeon)."]}